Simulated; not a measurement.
{"formula": "KCN7", "space_group": "P2_1/c", "property": "lattice thermal conductivity", "of": {"temperature_K": 600}, "method": {"name": "the phonons' Boltzmann equation with three-phonon, four-phonon and isotope scattering, and wave-like tunnelling between branches, on forces from r²SCAN", "program": "The DFT code, phono3py 4.13 and FourPhonon 1.3, with our own scripts for the force constants", "known_error": "In our tests near 300 K, some in PBEsol, crystals that were too anharmonic for this method or had imaginary modes came out at 0.3 to 4 times the measured value."}, "notes": ["An element's sites are numbered in the order in which the structure lists them.", "Wavevectors q are in the reciprocal axes of the conventional cell.", "The remaining notes are on the crystal's structure and ground state.", "The gap in r²SCAN is typically 20 to 30% too narrow, by our tests."], "caution": "Some of these results are doubtful; see the notes after them.", "values": {"conductivity_W_per_m_K": null}, "structure": {"cell": {"a": 9.837, "b": 6.322, "c": 8.561, "beta": 95.66}, "sites": [["K", "4e", 0.1701, 0.233, 0.0749], ["C", "4e", 0.2828, 0.6874, 0.2598], ["N", "4e", 0.1141, 0.7239, 0.3905], ["N", "4e", 0.1613, 0.5875, 0.8616], ["N", "4e", 0.1896, 0.5756, 0.3271], ["N", "4e", 0.2696, 0.6046, 0.7779], ["N", "4e", 0.3795, 0.584, 0.1795], ["N", "4e", 0.4603, 0.2331, 0.956], ["N", "4e", 0.4595, 0.6926, 0.112]], "relaxed_in": "r²SCAN", "starting_structure": "a measured one from the Crystallography Open Database"}, "ground_state": {"method": "r²SCAN", "program": "dft", "energy_above_hull_meV_per_atom": 384, "magnetic_order": "none"}, "notes_on_the_results": {"notes": ["The conductivity isn't settled, since at 600 K the calculated widths of its phonons are on average 65.3% of their frequencies, counting none as over 100%, and we trust this perturbation theory only up to 8%. Without four-phonon scattering, whose calculated rates are unsure once they are so high, the mean width would be 8.2%. The fitted force constants give no imaginary phonon.", "The solution itself came to 2.47 W/(m K), as a mean over directions. That and the figures below may be far off, and count as no values. In our tests, crystals that were too anharmonic mostly came out at 0.4 to 0.9 times their measured conductivities, but CuI at 4 times. The force constants were fitted to the forces in 70 randomly displaced supercells, with Born charges found by perturbation theory with r²SCAN.", "By direction, the solution came to 3.14 W/(m K) along a, 2.91 along b and 1.79 along c, and its principal values are 0.07, 2.91 and 4.45. The lowest lies 33° from the normal to a and b.", "The heat capacity is 2.20 MJ/(m³ K). In displacements as large as classical thermal motion's, the cubic forces are 17% of the harmonic ones. The strongest bonds set that figure, which says little of a loosely held atom. Over all the modes, most of which carry little heat, the phonons' widths are on average 65.3% of their frequencies, and would be 8.2% without four-phonon scattering. Four-phonon collisions make 79% of the scattering of those that carry the heat.", "Half of the heat is carried by phonons below 30 cm⁻¹, and nine tenths below 69, in a spectrum that reaches 2266 and whose widest gap runs from 1502 to 2224. Half is carried by free paths of over 0.63 nm, in modes that hold 0.31% of the heat capacity. Half is carried by phonons that are faster than 1.9 km/s, and half by those that live longer than 0.26 ps. These medians follow whichever modes still carry the heat, so more scattering can raise them. Those figures are of the mean over directions. In the worst one, half of the heat is carried by modes that hold 0.09% of the heat capacity, and the carriers' velocities have a median component that way of 1.3 km/s, and their lifetimes a median of 0.50 ps. In the best, those are 0.19%, 1.6 km/s and 0.33 ps.", "By frequency, in steps of 10 cm⁻¹ from zero, the shares of the heat are 7, 17, 27, 19, 13, 4, 4, 2, 2 and 1%, with 5% above 100. By branch, counted from the lowest at each wavevector, the first 6 carry 22, 26, 25, 6, 3 and 3%, and the other 102 together 16%.", "These are the 8 modes with the largest shares of the heat on this mesh of 175 wavevectors, each with its number of equivalent wavevectors, its frequency, speed and lifetime, and their joint share: branch 1 at q = (1/5, 0, 0), ×2, 9 cm⁻¹, 1.5 km/s, 3.8 ps, 6.8%; branch 3 at q = (0, 0, 1/5), ×2, 23 cm⁻¹, 3.1 km/s, 0.56 ps, 5.3%; branch 2 at q = (0, 1/7, 1/5), ×4, 18 cm⁻¹, 2.1 km/s, 0.65 ps, 4.6%; branch 3 at q = (1/5, 0, 1/5), ×2, 28 cm⁻¹, 2.4 km/s, 1.0 ps, 4.6%; branch 3 at q = (1/5, 0, 0), ×2, 25 cm⁻¹, 3.5 km/s, 0.42 ps, 4.3%; branch 3 at q = (0, 1/7, 0), ×2, 32 cm⁻¹, 4.0 km/s, 0.24 ps, 3.7%; branch 2 at q = (0, 1/7, 0), ×2, 17 cm⁻¹, 2.2 km/s, 0.64 ps, 3.0%; branch 2 at q = (1/5, 1/7, 1/5), ×4, 22 cm⁻¹, 2.0 km/s, 0.52 ps, 2.9%. The modes nearest Γ also stand for the longer waves that the mesh misses, so their shares, and those of the lowest frequencies, depend on the mesh. The four-phonon rates are sampled at random, so the lifetime and share of a mode that is scattered mostly that way can be far off.", "It would be 6% higher without four-phonon scattering, the same with one isotope of each element, and the same by relaxation times. Tunnelling between modes gives 99% of it, or 2.5 W/(m K), which is left out of the shares of the heat above. In grains of 100 nm, whose walls scatter every phonon, it is 2.47 W/(m K), or 100% as much. That includes 2.5 W/(m K) of tunnelling, which was calculated again with the walls' scattering added to the modes' widths. Of the heat in those grains, tunnelling aside, half is carried below 30 cm⁻¹ and nine tenths below 69, and the lowest three branches carry 73%. With tunnelling, the conductivity within such a grain is 3.14 W/(m K) along a, 2.91 along b and 1.79 along c. Tunnelling isn't calculated again for the mean values without four-phonon scattering and with one isotope of each element, but is held at 2.5 W/(m K).", "By the fitted force constants, the lowest optical mode at Γ is 42 cm⁻¹, moving the atoms mostly along b, with 68% of its kinetic energy on N (20% on N1 and 18% on N2) and 26% on K; and the lowest mode of the waves that double the cell, at q = (1/2, 0, 0), is 19 cm⁻¹, moving the atoms mostly along c, with 67% of its kinetic energy on N (12% on N6 and 11% on N5) and 25% on K. Under 40 cm⁻¹ the fit can be off by tens of cm⁻¹, and can hide a weak instability. A mode can be low because its atoms are heavy, so these shares needn't show which atom is held most loosely.", "At 600 K its phonons are strongly damped. Heat then also shifts their frequencies, which is left out, and can change the value by a third or more. The widths and the four-phonon share may be too high, and the conductivity too low, since the crystal has stiff bonds, with phonons up to 2266 cm⁻¹, and where such bonds swing, as in a molecular ion, this method can overstate four-phonon scattering.", "In its harmonic spectrum, by frozen waves, a mode at Γ or on the zone's boundary is too soft, beside the calculation's noise, to be sure of its frequency or that it's real."]}, "run_times": {"this_property": ["Drawing of randomly displaced supercells: 4 s on 4 vCPUs (Intel Xeon).", "r²SCAN single point, 74 runs: from 6 s (108 atoms, 2 k-points) to 33 s (180 atoms, 4 k-points) on 16 vCPUs, summing to 18 min.", "r²SCAN DFPT permittivity and Born charges with their ground state (36 atoms, 18 k-points, further k-points of its own for the field's response): 19 s on 16 vCPUs (AMD EPYC).", "phono3py and FourPhonon, phonon Boltzmann transport with three-phonon scattering and randomly sampled four-phonon processes, after a fit of force constants to given forces (36 atoms, 175 three-phonon q-points): 15 min on 16 vCPUs (Intel Xeon).", "Together these used 8.8 vCPU-hours."]}}